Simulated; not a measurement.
{"formula": "Fr2AgMoCl6", "space_group": "Fm-3m", "property": "electric field gradients and quadrupole couplings", "method": {"name": "r²SCAN+U+rVV10 (U = 2.7 eV on Mo)", "program": "dft", "known_error": "In our tests on 74 crystals, none a known magnet or with a U, 83 quadrupole couplings lay typically 10% from the measured ones, but small ones can be far off, and in four salts with nearly degenerate d orbitals Fe's Mössbauer splittings were mostly 1.6 to 3 times too large."}, "notes": ["The gradients are for atoms at rest. Vzz is the tensor's principal value of largest size. A coupling is the size of eQVzz/h, for the isotope's tabulated quadrupole moment Q (Stone, IAEA, INDC(NDS)-0833, 2021).", "The gradients are those of the magnetic state, whose order, uneven filling of the orbitals or slight distortion can give a site a gradient or an asymmetry that the structure's symmetry forbids. Where it makes a site's atoms differ, the largest is given. An NQR line leaves out the hyperfine field of that order, which would split it.", "The values leave out spin–orbit coupling.", "The remaining notes are on the crystal's structure and ground state.", "Nearly all the compounds of Fr from which the hull is built are copies of like elements' compounds, so a missing competing phase is likelier than usual.", "r²SCAN+U+rVV10 can choose the wrong magnetic order, or give one to a crystal that really has none."], "caution": "The crystal's structure or ground state is in some doubt; see the notes after the results.", "values": {"sites": {"Fr": {"Vzz_1e21_V_per_m2": 0.0}, "Ag": {"Vzz_1e21_V_per_m2": 0.029, "asymmetry": 0.0}, "Mo": {"Vzz_1e21_V_per_m2": 0.0}, "Cl": {"Vzz_1e21_V_per_m2": 13.8, "asymmetry": 0.0, "Vzz_axis": "along ⟨100⟩ (along its bonds to Ag and Mo)", "isotope": "35Cl", "quadrupole_coupling_size_MHz": 27.3, "highest_NQR_line_MHz": 13.6}}}, "structure": {"cell": {"a": 10.392}, "sites": [["Fr", "8c", 0.25, 0.25, 0.25], ["Ag", "4a", 0, 0, 0], ["Mo", "4b", 0.5, 0.5, 0.5], ["Cl", "24e", 0.261, 0, 0]], "relaxed_in": "r²SCAN+U+rVV10 (U = 2.7 eV on Mo)", "starting_structure": "a guess, made by putting other elements into another crystal's structure, with its cell estimated from like compounds, by learned potentials and a fit to DFT's volumes"}, "ground_state": {"method": "r²SCAN+U+rVV10", "program": "dft", "energy_above_hull_meV_per_atom": 0, "magnetic_order": "antiferromagnetic"}, "notes_on_the_results": {"notes": ["Among the atoms of Cl, Vzz lies along 3 different directions.", "By Löwdin's projections, Cl's p orbital along the axis of Vzz holds 1.71 electrons, and the two across it 1.94 each on average. These counts move charge from anions to cations, so they compare only between sites with like neighbours, and to about 0.03 electron. In our tests such counts followed large changes of a gradient, but not always those of about 10%.", "The remaining notes are on the crystal's structure and ground state.", "The gap in r²SCAN+U+rVV10 may be too narrow, but a U on Mo or W can also open a gap in a crystal that is really a metal."]}, "run_times": {"this_property": ["r²SCAN+U+rVV10 single point with electric field gradients (20 atoms, 108 k-points, spin-polarised): 25 s on 16 vCPUs (Intel Xeon).", "r²SCAN+U+rVV10 single point (20 atoms, 108 k-points, spin-polarised): 47 s on 16 vCPUs (Intel Xeon).", "Together these used 19 vCPU-minutes."]}}